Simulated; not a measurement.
{"formula": "Ba3Ga2HfO8", "space_group": "P-3m1", "property": "orbital make-up of the electronic states", "method": {"name": "r²SCAN, with Löwdin's projections of the states", "program": "our DFT code", "known_error": "In our tests on 61 crystals, our DFT code and VASP agreed within 0.05 eV on a centre and 1 point on a share nine times in ten, but another choice of orbitals often changes a share by 10 to 60% of itself, and typically moves a centre by 0.1 eV, or by 0.3 for an early metal's d and 0.7 for a metal's p."}, "notes": ["Our DFT code projects the states on free atoms' orbitals, made orthogonal by Löwdin's method, and our own script averages over energy, so counts and shares are approximate.", "A shell's centre is the mean energy of the middle 80% of its filled states, over all its element's atoms, and its marks are the means around their 10% and 90% points. Its count includes its share of the bonds, so a formally empty shell has one too.", "What a shell has below the lowest energy that is counted, as in the 2s bands of N, O and F, is left out, so its count can be short.", "Energies are from the valence-band top, and states are counted down to −12 eV, or −17 for Ba 5p and Ga 4s. A shell may have gaps between its marks, so its centre is a mean and needn't be a level. Weight in a distant band can pull a mark far out, and the centre too.", "The shares of the highest filled and the lowest empty state are means over any states that are degenerate with them. Those within 0.3 eV can differ, since a flatter band nearby can outweigh that state.", "The empty d shell of Ba is projected on for the shares, and not for the counts.", "The d shell of Ba is wide enough to take in part of the neighbours' states, so its weight in the filled states can be too high.", "These states are calculated without spin–orbit coupling, which would split Ba 5p and Hf 5d.", "The remaining notes are on the crystal's structure and ground state.", "The gap in r²SCAN is typically 20 to 30% too narrow, by our tests."], "caution": "Some of these results are doubtful; see the notes after them.", "values": {"filled_shells": {"Ba 5p": {"electrons_per_atom": 5.9, "centre_eV": -10.83, "lower_mark_eV": -11.4, "upper_mark_eV": -9.5}, "Ga 4s": {"electrons_per_atom": 0.5, "centre_eV": -5.47, "lower_mark_eV": -7.3, "upper_mark_eV": -3.3}, "Ga 4p": {"electrons_per_atom": 0.8, "centre_eV": -3.1, "lower_mark_eV": -6.8, "upper_mark_eV": -1.2}, "Hf 5d": {"electrons_per_atom": 1.8, "centre_eV": -3.31, "lower_mark_eV": -6.2, "upper_mark_eV": -2.1}, "O 2p": {"electrons_per_atom": 5.1, "centre_eV": -1.92, "lower_mark_eV": -4.4, "upper_mark_eV": -0.5}}, "shares_within_0.3_eV_of_the_valence_band_top_percent": {"O 2p": 92, "Ba 5d": 4, "Ga 4p": 1, "the rest": 3}, "shares_within_0.3_eV_of_the_conduction_band_bottom_percent": {"Ba 5d": 10, "O 2p": 9, "Ga 4s": 6, "Hf 5d": 4, "Ga 4p": 3, "the rest": 68}, "shares_of_the_highest_filled_state_percent": {"O 2p": 95, "Ba 5d": 3, "the rest": 2}, "shares_of_the_lowest_empty_state_percent": {"Ba 5d": 7, "O 2p": 7, "Ga 4s": 6, "Ga 4p": 2, "Hf 5d": 2, "the rest": 75}}, "structure": {"cell": {"a": 5.815, "c": 7.457}, "sites": [["Ba", "1a", 0, 0, 0], ["Ba", "2d", "1/3", "2/3", 0.3344], ["Ga", "2d", "1/3", "2/3", 0.7756], ["Hf", "1b", 0, 0, 0.5], ["O", "2d", "1/3", "2/3", 0.0127], ["O", "6i", 0.1654, 0.8346, 0.667]], "relaxed_in": "r²SCAN", "starting_structure": "a calculated one from the Alexandria database"}, "ground_state": {"method": "r²SCAN", "program": "our DFT code", "energy_above_hull_meV_per_atom": 47, "magnetic_order": "none"}, "notes_on_the_results": {"notes": ["The highest energy at which Ba 5p holds most of the states is −10.42 eV, with no empty range between that and the next filled states.", "The rest of the states lies in shells that aren't named, such as most elements' outer s, or in no orbital, as between the atoms. At the conduction-band bottom it is so large that the named shells are a poor description. Most metals' empty p shells aren't projected on, so their neighbours' counts and shares take in part of that weight."]}, "run_times": {"this_property": ["Our DFT code, r²SCAN single point with density of states, 2 runs (14 atoms, 100 k-points, 968-point k-mesh for the density of states): 16 to 19 s each on 16 vCPUs (AMD EPYC).", "Of these, the runs added for the analysis of the shells (methods run: r²SCAN) used 5.1 vCPU-minutes.", "Of these, the runs added for the analysis of the band edges (methods run: r²SCAN) used 4.3 vCPU-minutes.", "A calculation may also rest on runs that weren't added for it."]}}